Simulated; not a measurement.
{"formula": "La2Au3Al6", "space_group": "P-62m", "property": "plasma frequency and Fermi velocity", "method": {"name": "r²SCAN", "program": "The DFT code and BoltzTraP2 26.3.1", "known_error": "In our tests on 28 metals, its plasma frequencies missed the measured ones by 13% in the median and were mostly too high, most of all in the magnets Fe and FeSn, at 1.7 and 2.6 times the measured."}, "notes": ["BoltzTraP2 interpolated the bands from 96 irreducible k-points. The sums over the Fermi surface are at 300 K, without spin–orbit coupling. The plasma frequency is Drude's, unscreened. All electrons are taken to have one mean free path λ, which isn't calculated. Correlations that make electrons heavier are left out."], "values": {"plasma_frequency_eV": 3.53, "rms_fermi_velocity_1e5_m_per_s": 4.23, "resistivity_times_mean_free_path_1e-16_ohm_m2": 18.9, "lowest_plasma_frequency_eV": 2.78, "highest_plasma_frequency_eV": 4.68, "resistivity_times_mean_free_path_along_best_axis_1e-16_ohm_m2": 9.58, "resistivity_times_mean_free_path_along_worst_axis_1e-16_ohm_m2": 36.9}, "structure": {"cell": {"a": 7.916, "c": 4.273}, "sites": [["La", "2c", "1/3", "2/3", 0], ["Au", "3g", 0.3664, 0, 0.5], ["Al", "3f", 0.191, 0, 0], ["Al", "3g", 0.6976, 0, 0.5]], "relaxed_in": "r²SCAN", "starting_structure": "a calculated one from the Alexandria database"}, "ground_state": {"method": "r²SCAN", "program": "dft", "energy_above_hull_meV_per_atom": 66, "magnetic_order": "none"}, "notes_on_the_results": {"notes": ["The plasma frequency is 2.78 eV in the ab plane and 4.68 along c, with a root mean square of 3.53. On their own k-mesh, these sums have 0.56 states per eV and atom at the Fermi level.", "The resistivity times λ is 36.9 × 10⁻¹⁶ Ω m² in the ab plane and 9.58 along c, with a harmonic mean of 18.9."]}, "run_times": {"this_property": ["r²SCAN single point with band energies (11 atoms, 225 k-points, bands at 42 k-points): 25 s on 4 vCPUs (AMD EPYC).", "r²SCAN single point with band energies, 2 runs (11 atoms, 225 k-points): 12 s (bands at 96 k-points) and 22 s (bands at 320 k-points) on 16 vCPUs (AMD EPYC).", "BoltzTraP2, band interpolation and Boltzmann transport, 2 runs (11 atoms, 7 bands): 5 s (96 irreducible k-points) and 6 s (42 irreducible k-points) on 4 vCPUs (AMD EPYC).", "Together these used 11 vCPU-minutes."]}}